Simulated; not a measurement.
{"formula": "GaAlN2", "space_group": "Pmc2_1", "property": "lattice thermal conductivity", "of": {"temperature_K": 600}, "method": {"name": "the phonons' Boltzmann equation with three-phonon, four-phonon and isotope scattering, and wave-like tunnelling between branches, on forces from r²SCAN", "program": "The DFT code, phono3py 4.13 and FourPhonon 1.3, with our own scripts for the force constants", "known_error": "In our test of r²SCAN near 300 K on 44 crystals that are bonded in three dimensions, it lay typically 13% above single crystals' measured values and 50% above polycrystals', and one in ten was off by a factor of 2."}, "notes": ["The conductivity is the ordered model's. Scattering by disorder is left out, so the disordered alloy's may be several times lower, above all where it mixes unlike masses.", "The conductivity is a mean over directions, for the perfect lattice as it is at 0 K, whether or not that survives to this temperature.", "The force constants were fitted to the forces in 178 randomly displaced supercells, with Born charges found by perturbation theory with r²SCAN.", "The strongest bonds set the cubic forces' share, which says little of a loosely held atom.", "The carriers' medians are weighted by the heat that each mode carries, and that of the free path needn't be the product of the other two. These medians follow whichever modes still carry the heat, so more scattering can raise them.", "Branches are counted from the lowest at each wavevector.", "The phonons' mesh has 1,215 wavevectors, and a listed mode's share of the heat is that of all its equivalent wavevectors together. The modes nearest Γ also stand for the longer waves that the mesh misses, so their shares, and those of the lowest frequencies, depend on the mesh.", "The grains' walls are taken to scatter every phonon.", "Wavevectors q are in the reciprocal axes of the conventional cell.", "The remaining notes are on the crystal's structure and ground state.", "The gap in r²SCAN is typically 20 to 30% too narrow, by our tests."], "values": {"conductivity_W_per_m_K": 53, "conductivity_by_axis_W_per_m_K": {"a": 62, "b": 48, "c": 48}, "isotopically_pure_conductivity_W_per_m_K": 54, "conductivity_in_100_nm_grains_W_per_m_K": 22, "lattice_thermal_diffusivity_mm2_per_s": 16, "isochoric_heat_capacity_MJ_per_m3_K": 3.36, "heat_carriers": {"median_free_path_nm": 200, "median_speed_km_per_s": 4.7, "median_lifetime_ps": 39, "percent_of_heat_capacity_that_carries_half_the_heat": 0.78}, "frequency_below_which_heat_is_carried_cm-1": {"50%": 101, "90%": 271}, "percent_of_heat_by_frequency_cm-1": {"0 to 50": 13, "50 to 100": 35, "100 to 150": 27, "150 to 200": 10, "200 to 250": 4, "250 to 300": 3, "300 to 350": 4, "over 350": 4}, "percent_of_heat_by_branch": {"1": 31, "2": 27, "3": 24, "4": 3, "5": 2, "6": 1, "7 to 24": 11}, "modes_that_carry_the_most_heat": [{"branch": 3, "at": "q = (0, 1/9, 0)", "equivalent_wavevectors": 2, "frequency_cm-1": 60, "speed_km_per_s": 8.7, "lifetime_ps": 140, "percent_of_heat": 2.7}, {"branch": 3, "at": "q = (1/15, 0, 0)", "equivalent_wavevectors": 2, "frequency_cm-1": 62, "speed_km_per_s": 8.5, "lifetime_ps": 130, "percent_of_heat": 2.6}, {"branch": 1, "at": "q = (0, 1/9, 0)", "equivalent_wavevectors": 2, "frequency_cm-1": 34, "speed_km_per_s": 4.9, "lifetime_ps": 370, "percent_of_heat": 2.4}, {"branch": 3, "at": "q = (0, 1/9, 1/9)", "equivalent_wavevectors": 4, "frequency_cm-1": 85, "speed_km_per_s": 8.3, "lifetime_ps": 67, "percent_of_heat": 2.2}, {"branch": 3, "at": "q = (1/15, 1/9, 1/9)", "equivalent_wavevectors": 8, "frequency_cm-1": 104, "speed_km_per_s": 8.1, "lifetime_ps": 38, "percent_of_heat": 2.1}, {"branch": 1, "at": "q = (1/15, 1/9, 1/9)", "equivalent_wavevectors": 8, "frequency_cm-1": 59, "speed_km_per_s": 4.8, "lifetime_ps": 100, "percent_of_heat": 2.0}, {"branch": 3, "at": "q = (1/15, 1/9, 0)", "equivalent_wavevectors": 4, "frequency_cm-1": 86, "speed_km_per_s": 8.4, "lifetime_ps": 60, "percent_of_heat": 2.0}, {"branch": 2, "at": "q = (0, 0, 1/9)", "equivalent_wavevectors": 2, "frequency_cm-1": 35, "speed_km_per_s": 4.7, "lifetime_ps": 300, "percent_of_heat": 1.9}], "heat_capacity_weighted_anharmonic_linewidth_percent_of_frequency": 0.75, "cubic_forces_at_classical_thermal_displacements_percent_of_harmonic": 18, "four_phonon_percent_of_heat_carrying_phonons_scattering": 5, "tunnelling_percent_of_conductivity": 0}, "structure": {"cell": {"a": 3.145, "b": 5.438, "c": 5.093}, "sites": [["Ga", "2a", 0, 0.1683, 0], ["Al", "2b", 0.5, 0.3342, 0.4995], ["N", "2a", 0, 0.1734, 0.385], ["N", "2b", 0.5, 0.3404, 0.8712]], "relaxed_in": "r²SCAN", "starting_structure": "an ordered model of a disordered alloy, made by putting other elements into a structure from the Materials Project or the Crystallography Open Database and relaxing it with the learned potential PET-OMat"}, "ground_state": {"method": "r²SCAN", "program": "dft", "energy_above_hull_meV_per_atom": 3, "magnetic_order": "none"}, "notes_on_the_results": {"notes": ["The conductivity would be 6% higher without four-phonon scattering, and 2% lower in the relaxation-time approximation.", "Our own correction for the longest sound waves, which phono3py's mesh samples poorly, gives 14% of the conductivity.", "A separate calculation of its harmonic spectrum, by frozen waves, found no imaginary mode at its own wavevectors."]}, "run_times": {"this_property": ["Drawing of randomly displaced supercells: 1 s on 4 vCPUs (Intel Xeon).", "r²SCAN single point, 180 runs: from 4 s (24 atoms, 2×2×2 k-mesh) to 15 s (40 atoms, 12 k-points) on 4 vCPUs (AMD EPYC), summing to 25 min.", "r²SCAN single point, 2 runs (40 atoms, 3×3×3 k-mesh): 8 to 9 s each on 16 vCPUs (AMD EPYC).", "r²SCAN DFPT permittivity and Born charges with their ground state (8 atoms, 108 k-points, 108-point k-mesh for the density and further k-points of its own for the field's response): 13 s on 4 vCPUs (AMD EPYC).", "phono3py and FourPhonon, phonon Boltzmann transport with three-phonon scattering and randomly sampled four-phonon processes, after a fit of force constants to given forces (8 atoms, 1,215 three-phonon q-points): 2.9 min on 16 vCPUs (Intel Xeon).", "Together these used 2.5 vCPU-hours."]}}